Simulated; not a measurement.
{"formula": "TlV3O8", "space_group": "P2_1/m", "property": "lattice thermal conductivity", "of": {"temperature_K": 300}, "method": {"name": "the phonons' Boltzmann equation with three-phonon, four-phonon and isotope scattering, and wave-like tunnelling between branches, on forces from r²SCAN", "program": "The DFT code, phono3py 4.13 and FourPhonon 1.3, with our own scripts for the force constants", "known_error": "In our test of r²SCAN near 300 K on 44 crystals that are bonded in three dimensions, it lay typically 13% above single crystals' measured values and 50% above polycrystals', and one in ten was off by a factor of 2."}, "notes": ["The conductivity is a mean over directions, for the perfect lattice as it is at 0 K, whether or not that survives to this temperature.", "The force constants were fitted to the forces in 70 randomly displaced supercells, with Born charges found by perturbation theory with r²SCAN.", "The strongest bonds set the cubic forces' share, which says little of a loosely held atom.", "The carriers' medians are weighted by the heat that each mode carries, and that of the free path needn't be the product of the other two. These medians follow whichever modes still carry the heat, so more scattering can raise them.", "The carriers' speed along a direction is only its part that way, and the figures that name no direction are of the mean.", "Branches are counted from the lowest at each wavevector.", "The phonons' mesh has 225 wavevectors, and a listed mode's share of the heat is that of all its equivalent wavevectors together. The modes nearest Γ also stand for the longer waves that the mesh misses, so their shares, and those of the lowest frequencies, depend on the mesh.", "Tunnelling between branches is in the conductivity, and is left out of the shares of the heat and of the medians.", "An element's sites are numbered in the order in which the structure lists them.", "Wavevectors q are in the reciprocal axes of the conventional cell.", "The vibrations are calculated without spin–orbit coupling, which can shift them with such heavy atoms.", "The remaining notes are on the crystal's structure and ground state.", "The gap in r²SCAN is typically 20 to 30% too narrow, by our tests."], "caution": "Some of these results are doubtful; see the notes after them.", "structure": {"cell": {"a": 5.016, "b": 8.409, "c": 7.85, "beta": 98.09}, "sites": [["Tl", "2e", 0.0274, 0.25, 0.4418], ["V", "2e", 0.0746, 0.25, 0.9291], ["V", "4f", 0.4442, 0.5544, 0.1838], ["O", "2e", 0.4114, 0.25, 0.7454], ["O", "2e", 0.8896, 0.25, 0.0777], ["O", "4f", 0.1207, 0.6005, 0.2262], ["O", "4f", 0.3185, 0.0879, 0.9946], ["O", "4f", 0.4232, 0.5634, 0.6688]], "relaxed_in": "r²SCAN", "starting_structure": "a measured one from the Crystallography Open Database"}, "values": {"conductivity_W_per_m_K": 1.2, "conductivity_by_axis_W_per_m_K": {"a": 1.7, "b": 1.3, "c": 0.46}, "isotopically_pure_conductivity_W_per_m_K": 1.2, "conductivity_in_100_nm_grains_W_per_m_K": 1.1, "conductivity_by_axis_within_one_100_nm_grain_W_per_m_K": {"a": 1.5, "b": 1.3, "c": 0.44}, "frequency_below_which_heat_is_carried_in_100_nm_grains_cm-1": {"50%": 133, "90%": 513}, "percent_of_heat_by_the_lowest_three_branches_in_100_nm_grains": 17, "lattice_thermal_diffusivity_mm2_per_s": 0.53, "isochoric_heat_capacity_MJ_per_m3_K": 2.23, "heat_carriers": {"median_free_path_nm": 1.9, "median_speed_km_per_s": 1.6, "median_lifetime_ps": 1.2, "percent_of_heat_capacity_that_carries_half_the_heat": 8.1}, "heat_carriers_along_the_best_direction": {"median_speed_km_per_s": 1.7, "median_lifetime_ps": 1.2, "percent_of_heat_capacity_that_carries_half_the_heat": 2.9}, "heat_carriers_along_the_worst_direction": {"median_speed_km_per_s": 1.0, "median_lifetime_ps": 2.2, "percent_of_heat_capacity_that_carries_half_the_heat": 0.82}, "frequency_below_which_heat_is_carried_cm-1": {"50%": 115, "90%": 478}, "percent_of_heat_by_frequency_cm-1": {"0 to 100": 47, "100 to 200": 18, "200 to 300": 12, "300 to 400": 11, "400 to 500": 3, "500 to 600": 4, "600 to 700": 2, "over 700": 3}, "percent_of_heat_by_branch": {"1": 15, "2": 5, "3": 1, "4": 4, "5": 2, "6": 1, "7 to 72": 71}, "modes_that_carry_the_most_heat": [{"branch": 1, "at": "q = (0, 0, 1/5)", "equivalent_wavevectors": 2, "frequency_cm-1": 2, "speed_km_per_s": 5.4, "lifetime_ps": 11, "percent_of_heat": 9.0}, {"branch": 4, "at": "q = (0, 0, 1/5)", "equivalent_wavevectors": 2, "frequency_cm-1": 28, "speed_km_per_s": 2.9, "lifetime_ps": 7.8, "percent_of_heat": 1.8}, {"branch": 2, "at": "q = (0, 1/5, 0)", "equivalent_wavevectors": 2, "frequency_cm-1": 21, "speed_km_per_s": 1.9, "lifetime_ps": 14, "percent_of_heat": 1.3}, {"branch": 1, "at": "q = (0, 1/5, 1/5)", "equivalent_wavevectors": 4, "frequency_cm-1": 21, "speed_km_per_s": 1.8, "lifetime_ps": 7.6, "percent_of_heat": 1.1}, {"branch": 4, "at": "q = (0, 1/5, 1/5)", "equivalent_wavevectors": 4, "frequency_cm-1": 29, "speed_km_per_s": 2.2, "lifetime_ps": 4.4, "percent_of_heat": 1.0}, {"branch": 1, "at": "q = (1/9, 0, 0)", "equivalent_wavevectors": 2, "frequency_cm-1": 13, "speed_km_per_s": 1.9, "lifetime_ps": 9.4, "percent_of_heat": 0.8}, {"branch": 1, "at": "q = (0, 1/5, 0)", "equivalent_wavevectors": 2, "frequency_cm-1": 3, "speed_km_per_s": 1.6, "lifetime_ps": 12, "percent_of_heat": 0.8}, {"branch": 1, "at": "q = (1/9, 1/5, 0)", "equivalent_wavevectors": 4, "frequency_cm-1": 14, "speed_km_per_s": 1.9, "lifetime_ps": 5.0, "percent_of_heat": 0.8}], "heat_capacity_weighted_anharmonic_linewidth_percent_of_frequency": 3.8, "cubic_forces_at_classical_thermal_displacements_percent_of_harmonic": 15, "four_phonon_percent_of_heat_carrying_phonons_scattering": 13, "tunnelling_percent_of_conductivity": 29}, "ground_state": {"method": "r²SCAN", "program": "dft", "energy_above_hull_meV_per_atom": 0, "magnetic_order": "none"}, "notes_on_the_results": {"notes": ["The conductivity would be 16% higher without four-phonon scattering, and 3% lower in the relaxation-time approximation.", "Our own correction for the longest sound waves, which phono3py's mesh samples poorly, gives 6% of the conductivity.", "The grains' walls are taken to scatter every phonon. The conductivity in grains includes 0.34 W/(m K) of tunnelling, which was calculated again with the walls' scattering added to the modes' widths. The values by axis within one grain include tunnelling.", "Tunnelling isn't calculated again for the mean values without four-phonon scattering and with one isotope of each element, but is held at 0.34 W/(m K).", "By the fitted force constants, the lowest optical mode at Γ is 26 cm⁻¹, moving the atoms mostly along b, with 57% of its kinetic energy on Tl, 21% on V (14% on V2) and 21% on O; and the lowest mode of the waves that double the cell, at q = (0, 0, 1/2), is 9 cm⁻¹, moving the atoms mostly along b, with 44% of its kinetic energy on V (29% on V2 and 15% on V1), 36% on O and 20% on Tl. Under 40 cm⁻¹ the fit can be off by tens of cm⁻¹, and can hide a weak instability. A mode can be low because its atoms are heavy, so these shares needn't show which atom is held most loosely.", "In its harmonic spectrum, by frozen waves, a mode at Γ or on the zone's boundary is too soft, beside the calculation's noise, to be sure of its frequency or that it's real.", "The remaining notes are on the crystal's structure and ground state.", "Learned potentials relaxed some other structures of this formula and put them higher, and DFT didn't calculate them, so one may still be lower."]}, "run_times": {"this_property": ["Drawing of randomly displaced supercells: 3 s on 4 vCPUs (AMD EPYC).", "r²SCAN single point, 71 runs: from 16 s (72 atoms, 4 k-points) to 3.0 min (120 atoms, 4 k-points) on 4 vCPUs, summing to 64 min.", "r²SCAN single point, 3 runs: from 11 s (72 atoms, 4 k-points) to 17 s (120 atoms, 2 k-points) on 16 vCPUs (AMD EPYC), summing to 44 s.", "r²SCAN DFPT permittivity and Born charges with their ground state (24 atoms, 48 k-points, further k-points of its own for the field's response): 3 s on one H100 GPU.", "phono3py and FourPhonon, phonon Boltzmann transport with three-phonon scattering and randomly sampled four-phonon processes, after a fit of force constants to given forces (24 atoms, 225 three-phonon q-points): 5.5 min on 16 vCPUs (Intel Xeon).", "Together these used 5.9 vCPU-hours and 3 s of an H100."]}}